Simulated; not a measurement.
{"formula": "Sr2MnPt3Ga4", "space_group": "P-4m2", "property": "electric field gradients and quadrupole couplings", "method": {"name": "r²SCAN", "program": "dft", "known_error": "These runs use the DFT code's usual PAW data, as the ground state did."}, "notes": ["The gradients are for atoms at rest. Vzz is the tensor's principal value of largest size. A coupling is the size of eQVzz/h, for the isotope's tabulated quadrupole moment Q (Stone, IAEA, INDC(NDS)-0833, 2021). A site's number counts its element's sites in the structure's order.", "Spin–orbit coupling is left out, which can move the gradients at and beside Pt. In our tests it moved some heavy elements' by next to nothing, and Bi's in Bi₂Se₃ by over half.", "The remaining notes are on the crystal's structure and ground state.", "r²SCAN can give a metal moments that are too large, or that the real one lacks, and can choose the wrong order."], "caution": "Some of these results are doubtful; see the notes after them.", "structure": {"cell": {"a": 4.3, "c": 10.756}, "sites": [["Sr", "2g", 0, 0.5, 0.2525], ["Mn", "1a", 0, 0, 0], ["Pt", "1b", 0.5, 0.5, 0], ["Pt", "2g", 0, 0.5, 0.6275], ["Ga", "1c", 0.5, 0.5, 0.5], ["Ga", "1d", 0, 0, 0.5], ["Ga", "2g", 0, 0.5, 0.8661]], "relaxed_in": "r²SCAN", "starting_structure": "a calculated one from the Alexandria database"}, "values": {"sites": {"Sr": {"Vzz_1e21_V_per_m2": 3.06, "asymmetry": 0.1, "isotope": "87Sr", "quadrupole_coupling_size_MHz": 22.6, "highest_NQR_line_MHz": 3.76}, "Mn": {"Vzz_1e21_V_per_m2": 1.61, "asymmetry": 0.32, "isotope": "55Mn", "quadrupole_coupling_size_MHz": 12.9, "highest_NQR_line_MHz": 3.78}, "Pt1": {"Vzz_1e21_V_per_m2": 9.26, "asymmetry": 0.14, "Vzz_axis": "along c"}, "Pt2": {"Vzz_1e21_V_per_m2": -8.04, "asymmetry": 0.14, "Vzz_axis": "along c (towards a neighbouring Ga)"}, "Ga1": {"Vzz_1e21_V_per_m2": -2.78, "asymmetry": 0.13, "isotope": "69Ga", "quadrupole_coupling_size_MHz": 11.5, "highest_NQR_line_MHz": 5.76}, "Ga2": {"Vzz_1e21_V_per_m2": -1.92, "asymmetry": 0.19, "isotope": "69Ga", "quadrupole_coupling_size_MHz": 7.95, "highest_NQR_line_MHz": 4.0}, "Ga3": {"Vzz_1e21_V_per_m2": 2.64, "asymmetry": 0.19, "isotope": "69Ga", "quadrupole_coupling_size_MHz": 10.9, "highest_NQR_line_MHz": 5.5}}}, "ground_state": {"method": "r²SCAN", "program": "dft", "energy_above_hull_meV_per_atom": 32, "magnetic_order": "antiferromagnetic"}, "notes_on_the_results": {"notes": ["At Pt2, a coarser mesh of k-points changes the gradient by 8%.", "By Löwdin's projections in the DFT code, Pt1's d orbitals hold 9.02 electrons, and dxy + dx²−y² − (dxz + dyz)/2 − dz² is −0.04, with z along the axis of Vzz; Pt2's d orbitals hold 9.03 electrons, and dxy + dx²−y² − (dxz + dyz)/2 − dz² is +0.01, with z along the axis of Vzz. These counts move charge from anions to cations, so they compare only between sites with like neighbours, and to about 0.03 electron. A positive imbalance makes Vzz more positive, but uneven p orbitals, which aren't counted, often outweigh it.", "The gradient at Pt1 and Pt2 is what is left of large parts that cancel.", "At Sr, Mn, Ga1, Ga2 and Ga3, a coarser mesh of k-points may change the gradient by up to a quarter, or by 0.04 × 10²¹ V/m² where it is small.", "We haven't compared a gradient at Pt1 and Pt2 with measurement, so the known error doesn't cover it.", "The gradients are those of the magnetic state, whose order, uneven filling of the orbitals or slight distortion can give a site a gradient or an asymmetry that the structure's symmetry forbids. Where it makes a site's atoms differ, the largest is given. Vzz runs from −8.04 to −7.67 at Pt2, from +2.95 to +3.06 at Sr and from −2.31 to +2.64 at Ga3. An NQR line leaves out the hyperfine field of that order, which would split it.", "The remaining notes are on the crystal's structure and ground state.", "In its magnetic order, a distortion shifts atoms by up to 0.01 Å, which is averaged out in the structure that is given."]}, "run_times": {"this_property": ["r²SCAN single point with electric field gradients (20 atoms, 486 k-points, spin-polarised): 11 min on 16 vCPUs (Intel Xeon).", "r²SCAN single point with electric field gradients on a coarser k-mesh as a check (20 atoms, 240 k-points, spin-polarised): 3.1 min on 16 vCPUs (Intel Xeon).", "r²SCAN single point (20 atoms, 240 k-points, spin-polarised): 95 s on 16 vCPUs (AMD EPYC).", "Together these used 4.1 vCPU-hours."]}}